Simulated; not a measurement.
{"formula": "Rb4KH5", "space_group": "Immm", "property": "spin–orbit splittings at the band edges", "method": {"name": "r²SCAN with spin–orbit coupling", "program": "dft", "known_error": "In our tests on 11 semiconductors with no atom heavier than tellurium, r²SCAN's split-off energies were typically 5% under the measured ones (in Carrier and Wei, arXiv:cond-mat/0403409), while its gaps are usually too narrow, and its spin splittings have had only one test against measurement (Sakano et al., arXiv:1205.3005)."}, "notes": ["The bands, and so the gap, were made self-consistent with spin–orbit coupling, with no atom moved.", "The crystal has an inversion, which with time reversal keeps every level twofold, so no band's spins are split.", "Coordinates of k are in the reciprocal axes of the conventional cell.", "The remaining notes are on the crystal's structure and ground state.", "The gap in r²SCAN+rVV10 is typically 20 to 30% too narrow, by our tests."], "values": {"r²SCAN_gap_without_the_coupling_eV": 3.37, "r²SCAN_gap_with_the_coupling_eV": 3.37, "valence_top_at": "zone-boundary point k = (0.5, 0.5, 0)", "conduction_bottom_at": "zone-boundary point k = (0.5, 0.5, 0)", "valence_spin_splitting_meV": 0, "valence_spin_splitting_coefficient_α_eV_Å": 0, "conduction_spin_splitting_meV": 0, "conduction_spin_splitting_coefficient_α_eV_Å": 0}, "structure": {"cell": {"a": 4.151, "b": 5.893, "c": 20.83}, "sites": [["Rb", "4i", 0, 0, 0.1979], ["Rb", "4i", 0, 0, 0.4013], ["K", "2a", 0, 0, 0], ["H", "2d", 0.5, 0, 0.5], ["H", "4j", 0.5, 0, 0.0941], ["H", "4j", 0.5, 0, 0.2989]], "relaxed_in": "r²SCAN+rVV10", "starting_structure": "a calculated one from the Alexandria database"}, "ground_state": {"method": "r²SCAN+rVV10", "program": "dft", "energy_above_hull_meV_per_atom": 3, "magnetic_order": "none"}, "notes_on_the_results": {"notes": ["Without the coupling, neither edge is a threefold level that lies clear of the other bands, so no split-off energy is given."]}, "run_times": {"this_property": ["r²SCAN single point, 2 runs (10 atoms): 9 s (40 k-points) and 11 s (200 k-points) on 4 vCPUs (Intel Xeon).", "r²SCAN single point with band energies, 2 runs (10 atoms, 40 k-points): 12 s (bands at 30 k-points) and 15 s (bands at 61 k-points) on 4 vCPUs (Intel Xeon).", "r²SCAN+SOC single point with band energies (10 atoms, 40 k-points, with a search for the band edges over many further k-points): 6 s on 16 vCPUs (AMD EPYC).", "Together these used 4.7 vCPU-minutes."]}}